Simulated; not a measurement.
{"formula": "CsRb2PdF5", "space_group": "P4/mbm", "property": "Seebeck coefficient against doping and temperature", "of": {"carriers": "electrons"}, "method": {"name": "Boltzmann equation at a constant relaxation time, on r²SCAN's bands with spin–orbit coupling", "program": "The DFT code and BoltzTraP2 26.3.1", "known_error": "In our only tests with gaps over 1 eV in r²SCAN, on three oxides and TiCoSb, whose gaps reach 2.2 eV, it fell short of all 14 measured coefficients, typically by a third."}, "notes": ["BoltzTraP2 interpolated the bands from 20 k-points that symmetry leaves distinct, and misses further points near the edges by about 1 meV.", "Each mass is that of one parabolic band with as many electrons and the same conductivity or Seebeck coefficient.", "While one sign of carrier conducts, the coefficient depends on how the relaxation time changes with energy, and not on its length. The second set of values has scattering in proportion to the density of states, which in doped crystals missed measurements by more, nearly always falling short, and sometimes had the wrong sign.", "The highest power factor is sought among the dopings of 10¹⁷ to 10²¹ per cm³ that give the coefficient the carriers' own sign, and leave the Fermi level within 0.5 eV of the gap.", "Doping only moves the Fermi level in the static crystal's bands, which is crude at 10²¹ per cm³. Phonon drag and polarons are left out, and whether the crystal can be so doped or so heated isn't calculated.", "The remaining notes are on the crystal's structure and ground state.", "In our tests on compounds of Rh, Ir, Pd, Pt or Au with oxygen or a halogen, the gap in r²SCAN was typically 30 to 50% narrower than HSE06's, which may itself be too wide."], "caution": "Some of these results are doubtful; see the notes after them.", "structure": {"cell": {"a": 7.552, "c": 6.399}, "sites": [["Cs", "2a", 0, 0, 0], ["Rb", "4h", 0.1749, 0.6749, 0.5], ["Pd", "2d", 0, 0.5, 0], ["F", "2b", 0, 0, 0.5], ["F", "8k", 0.3697, 0.8697, 0.2163]], "relaxed_in": "r²SCAN", "starting_structure": "a calculated one from the Materials Project"}, "values": {"net_doping_per_cm3": [1e+18, 1e+19, 1e+20, 1e+21], "seebeck_coefficient_microvolt_per_K": {"300 K": [-798, -600, -401, -195], "600 K": [-801, -602, -403, -197], "900 K": [-801, -603, -404, -198]}, "seebeck_coefficient_with_scattering_by_density_of_states_microvolt_per_K": {"300 K": [-800, -602, -403, -198], "600 K": [-805, -606, -407, -202], "900 K": [-807, -608, -409, -204]}, "seebeck_coefficient_by_axis_microvolt_per_K": {"a": {"300 K": [-774, -575, -376, -171], "600 K": [-789, -590, -391, -186], "900 K": [-794, -595, -396, -190]}, "c": {"300 K": [-801, -603, -404, -198], "600 K": [-802, -603, -404, -198], "900 K": [-802, -603, -404, -198]}}, "conductivity_over_relaxation_time_1e18_per_ohm_m_s": {"300 K": [0.00048, 0.0048, 0.047, 0.44], "600 K": [0.00025, 0.0025, 0.025, 0.23], "900 K": [0.00017, 0.0017, 0.017, 0.15]}, "conductivity_over_relaxation_time_by_axis_1e18_per_ohm_m_s": {"a": {"300 K": [7.5e-05, 0.00075, 0.0074, 0.064], "600 K": [3.4e-05, 0.00034, 0.0034, 0.03], "900 K": [2.2e-05, 0.00022, 0.0022, 0.02]}, "c": {"300 K": [0.0013, 0.013, 0.13, 1.2], "600 K": [0.00068, 0.0068, 0.068, 0.62], "900 K": [0.00046, 0.0046, 0.046, 0.42]}}, "fermi_level_above_the_conduction_band_bottom_eV": {"300 K": [-0.22, -0.16, -0.1, -0.04], "600 K": [-0.46, -0.34, -0.22, -0.09], "900 K": [-0.7, -0.52, -0.34, -0.15]}, "conductivity_mass_in_electron_masses": {"300 K": [59, 59, 60, 65], "600 K": [110, 110, 110, 120], "900 K": [170, 170, 170, 180]}, "seebeck_mass_in_electron_masses": {"300 K": [11, 11, 10, 9.2], "600 K": [5.4, 5.4, 5.3, 4.7], "900 K": [3.6, 3.6, 3.6, 3.1]}, "highest_power_factor_over_relaxation_time_1e10_W_per_m_K2_s": {"300 K": 1.7, "600 K": 0.89, "900 K": 0.6}, "doping_at_that_power_factor_per_cm3": {"300 K": 9e+20, "600 K": 9e+20, "900 K": 9e+20}, "seebeck_coefficient_at_that_power_factor_microvolt_per_K": {"300 K": -206, "600 K": -208, "900 K": -205}, "gap_of_these_bands_eV": 2.67}, "ground_state": {"method": "r²SCAN", "program": "dft", "energy_above_hull_meV_per_atom": 0, "magnetic_order": "none"}, "notes_on_the_results": {"notes": ["The electrons are so heavy that they may hop rather than move in bands, which the calculation assumes.", "The bands have a gap of 2.67 eV, against a gap of 2.79 eV without spin–orbit coupling.", "Within 0.3 eV of their bottom, the conduction bands have minima at R (one valley, shared by 2 bands). Valleys with a barrier of under 15 meV between them count as one.", "The values without an axis are for grains of all orientations side by side. It can conduct under 5% as well in the plane of a and b as it does at best, so the coefficient there is of little use."]}, "run_times": {"this_property": ["r²SCAN+SOC single point with band energies, 2 runs (18 atoms, 36 k-points): 19 s (bands at 20 k-points) and 23 s (bands at 28 k-points) on 16 vCPUs (Intel Xeon).", "BoltzTraP2, band interpolation and Boltzmann transport (18 atoms, 16 bands, 20 irreducible k-points): 5 s on 4 vCPUs (AMD EPYC).", "BoltzTraP2, band interpolation and search for valleys (18 atoms, 16 bands, 20 irreducible k-points): 3 s on 4 vCPUs (AMD EPYC).", "Together these used 12 vCPU-minutes."]}}